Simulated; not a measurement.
{"material": "HfO2 with Nd on 12.5% of the cation sites and compensating vacancies on 3.12% of the O sites, stress-free", "series": ["HfO2 with 4 X on cation sites and 2 anion vacancies, in a cell of 32 formula units, stress-free: the element X changes", "HfO2 with 2n Nd on cation sites and n anion vacancies, in a cell of 32 formula units, stress-free: the number n changes", "Fluorite oxides with 4 Nd on cation sites and 2 anion vacancies, in a cell of 32 formula units, stress-free: the host changes"], "method": "Plane-wave PAW DFT in our DFT code, with static nuclei, in a neutral periodic cell of 32 formula units, Hf28Nd4O62. Structures were searched with the learned potential PET-MAD, which also proposed the steps, and relaxed on r²SCAN+rVV10's forces at the k-point (¼, ¼, ¼). Values in r²SCAN, PBEsol and LDA are each relaxed again in that functional, on its own lattice, and HSE06's are single points on the r²SCAN+rVV10 structures. Energies, gaps and charges are taken on four k-points that include Γ, after a search for lower electronic states, which also tries spin in the main method, and in the others if the gap is narrow. A gap is between the last filled and the first empty level there, a defect's included. The smooth cutoff is centred at 570 eV, or 510 eV in HSE06. The cell's edges are free and its angles held. The polar phase's long axis is a, its polar and spacer layers alternate along b, and its polar axis is c. Space groups are those of the pure oxides. The starting state was tested for a plateau by relaxing its atoms further, towards 0.001 eV/Å, and then its cell if they moved, and any fall of over 0.5 meV per formula unit was kept. The reversed states and any minimum on a route weren't tested so. The cations are in one fixed quasi-random arrangement. The 4f shell of Nd is held in the core. Coordinations are Hoppe's effective ones, with their weighted bond lengths. The dopants' and vacancies' sites aren't searched again in the reversed state, so it can differ in energy. Uniform reversal is a climbing elastic band on which the rows of anions along c are held in step, as is the ions' net shift along a and b. The atoms are otherwise free. A barrier is its top over the starting state. That top wasn't tested for a second unstable direction, so a lower way may lie beside it. The polarisation is half the charge that a reversal moves along c, by Berry phases. Those phases, and the images' and the reversed state's energies, are at (¼, ¼, ¼). The steepest slope is the field along c at which the band's own path would run downhill throughout. Nothing is relaxed in a field, so it only estimates the intrinsic coercive field. Real films switch by nuclei and moving walls, at lower fields. The free path holds no atoms, and its barrier depends on the cell's size. It was searched with PET-MAD, on which its way between the saddles rests. The other methods have only the saddle that is highest in the main one.", "known_errors": ["The checks against measurements give mean differences, for r²SCAN+rVV10 unless another method is named. Our marks were set beforehand. A value's is in brackets, and changes between compositions or stresses have to be within 50% of their size, with 80% going the right way.", "The polarisation by the tetragonal route, against spontaneous ones inferred from Y-doped HfO2 films: 12% off on 3 values (mark 20%). This met our marks.", "That polarisation, against √3 times the remanent one of (111) HfO2 films with Ce, Y or Zr: 2.1 times as large on 5 values (mark 20%); the changes are 46% off; 2 of 2 go the right way. This missed our marks. A remanent value counts only the part of a film that is polar and switches.", "The steepest slope of a uniform reversal's energy against its polarisation, on the route where it's least, against the coercive fields along c of (111) HfO2 films with Ce, Y or Zr: 7.7 times as large on 5 values (mark 50%). This missed our marks. Films switch by nuclei and moving walls.", "Barriers have no measured values. Other dopants weren't checked, nor the effects of vacancies or strain.", "VASP's r²SCAN+rVV10 differs by 4% on 22 barriers (of 74 meV per formula unit on average).", "In undoped crystals, on 24 barriers (of 106 meV per formula unit on average), the differences from the RPA are 5% for r²SCAN+rVV10, 7% for r²SCAN, 5% for PBEsol, 9% for LDA and 12% for HSE06.", "The free path is searched twice, the second time harder, and the lower sound one is kept. ", "Our DFT code warns that the Berry phases' mesh is coarse, but 2×2×4 k-points changed 15 polarisations by 0.3% at most.", "Another quasi-random arrangement of the dopants changed 48 uniform barriers by 11% on average, and 37 meV per formula unit at most."], "doubts": ["Some of these results are doubtful; see the notes after them."], "starting_state": {"r²SCAN+rVV10": {"a_b_c_A": [5.228, 5.092, 5.142], "volume_per_cation_site_A3": 34.22, "by_element": {"Nd": {"coordination": 7.2, "bond_A": 2.383, "bader_charge_e": 2.21}, "Hf": {"coordination": 6.5, "bond_A": 2.129, "bader_charge_e": 2.72}, "O": {"coordination": 3.3, "bond_A": 2.145, "bader_charge_e": -1.37}}, "mean_anion_shifts_from_fluorite_A": {"tetragonal_along_a": 0.262, "polar_along_c": 0.188, "antipolar_along_c": 0.18}}, "gap_eV": {"r²SCAN+rVV10": 4.45, "HSE06": 5.6}}, "uniform_reversal": {"by the tetragonal structure": {"motion": "The threefold oxygens go back through their fluorite sites, and the same layers end polar.", "no_band_to_a_reversed_state": "In r²SCAN+rVV10 the reversed state relaxed to a structure nearer to the tetragonal phase. It ended 0.35 Å rms from the pure tetragonal phase, with 5 atoms over 0.7 Å from its sites, and 26% of the way to the antipolar phase.", "r²SCAN+rVV10": {"tetragonal_minimum": "a distorted one, in which only 19% of the Hf and Zr that could have eight bonds keep them", "anions'_mean_travel_against_the_cations_A": 0.157, "effective_charge_of_an_anion_over_that_travel_e": -1.99, "images": {"charge_switched_uC_per_cm2": [0.0, 3.8, 8.1, 12.2, 19.5, 24.4, 28.4], "energy_meV_per_formula_unit": [0.0, 6.6, 17.2, 20.6, 12.4, -3.4, -13.9], "largest_force_left_eV_per_A": 0.07}}, "top": {"r²SCAN+rVV10": {"a_b_c_A": [5.212, 5.11, 5.131], "volume_per_cation_site_A3": 34.16, "by_element": {"Nd": {"coordination": 7.4, "bond_A": 2.385, "bader_charge_e": 2.21}, "Hf": {"coordination": 6.4, "bond_A": 2.129, "bader_charge_e": 2.73}, "O": {"coordination": 3.3, "bond_A": 2.145, "bader_charge_e": -1.37}}, "mean_anion_shifts_from_fluorite_A": {"tetragonal_along_a": 0.231, "polar_along_c": 0.114, "antipolar_along_c": 0.088}}, "gap_eV": {"r²SCAN+rVV10": 4.72, "HSE06": 5.86}}}, "with the layers changing roles": {"motion": "The spacer layers turn polar as the polar ones turn into spacers. Halfway is the Pbcn structure, or the tetragonal one where the antipolar shift vanishes.", "no_band_to_a_reversed_state": "In r²SCAN+rVV10 the reversed state distorted past our own limits for counting it as that phase, or changed its variant. It ended 0.34 Å rms from the pure polar phase, with 8 atoms over 0.7 Å from its sites, and 49% of the way to the tetragonal phase."}, "across the cation planes": {"motion": "The threefold oxygens go on through a plane of cations, by the Pbcm structure. That moves charge the opposite way to the other two routes.", "barrier_meV_per_formula_unit": {"r²SCAN+rVV10": 186.8, "r²SCAN": 195.1, "PBEsol": 184.7, "HSE06": 211.9}, "polarisation_uC_per_cm2": {"r²SCAN+rVV10": 74.9, "r²SCAN": 75.2, "PBEsol": 75.3}, "steepest_slope_as_a_field_there_and_back_MV_per_cm": {"r²SCAN+rVV10": [17.1, 17.9], "r²SCAN": [16.8, 18.4], "PBEsol": [16.7, 17.4]}, "reversed_state's_energy_meV_per_formula_unit": {"r²SCAN+rVV10": 26.2, "r²SCAN": 25.4, "PBEsol": 25.7}, "r²SCAN+rVV10": {"anions'_mean_travel_against_the_cations_A": 0.828, "effective_charge_of_an_anion_over_that_travel_e": -2.0, "images": {"charge_switched_uC_per_cm2": [0.0, 6.4, 12.0, 20.7, 32.3, 46.1, 62.0, 80.4, 95.7, 110.3, 123.7, 135.1, 143.1, 149.8], "energy_meV_per_formula_unit": [0.0, 13.7, 34.6, 56.8, 93.0, 136.9, 173.8, 186.7, 176.7, 144.0, 96.9, 55.7, 33.8, 26.2], "largest_force_left_eV_per_A": 0.08}}, "top": {"r²SCAN+rVV10": {"a_b_c_A": [5.29, 5.028, 5.084], "volume_per_cation_site_A3": 33.81, "by_element": {"Nd": {"coordination": 6.6, "bond_A": 2.365, "bader_charge_e": 2.19}, "Hf": {"coordination": 6.1, "bond_A": 2.111, "bader_charge_e": 2.7}, "O": {"coordination": 3.0, "bond_A": 2.117, "bader_charge_e": -1.36}}, "mean_anion_shifts_from_fluorite_A": {"tetragonal_along_a": 0.302, "polar_along_c": 0.629, "antipolar_along_c": 0.623}}, "gap_eV": {"r²SCAN+rVV10": 3.63, "HSE06": 4.66}}}}, "lowest_free_path_found": {"search": "PET-MAD relaxed 2 paths, towards 1 reversed state. The one that was kept, by its r²SCAN+rVV10 top, began as the route across the cation planes, taken by single rows of oxygen. It has 12 high summits in PET-MAD, of which r²SCAN+rVV10 refined 4.", "barrier_meV_per_formula_unit": {"r²SCAN+rVV10": 65.0, "r²SCAN": 64.7, "PBEsol": 64.4, "LDA": 68.2, "HSE06": 72.2}, "r²SCAN+rVV10": {"barrier_eV_per_cell": 2.08, "barrier_over_the_lowest_uniform_one": 0.35, "rows_of_oxygen_at_the_top": {"under a fifth of the way": 4, "on their way": 4, "over four fifths of the way": 0}}, "top": {"r²SCAN+rVV10": {"a_b_c_A": [5.265, 5.053, 5.158], "volume_per_cation_site_A3": 34.31, "by_element": {"Nd": {"coordination": 7.1, "bond_A": 2.402, "bader_charge_e": 2.21}, "Hf": {"coordination": 6.3, "bond_A": 2.114, "bader_charge_e": 2.71}, "O": {"coordination": 3.1, "bond_A": 2.126, "bader_charge_e": -1.37}}, "mean_anion_shifts_from_fluorite_A": {"tetragonal_along_a": 0.305, "polar_along_c": 0.476, "antipolar_along_c": 0.447}}, "gap_eV": {"r²SCAN+rVV10": 4.2, "HSE06": 5.34}}}, "changes": {"from": "HfO2, stress-free", "the barrier to uniform reversal across the cation planes, in meV per formula unit": {"r²SCAN+rVV10": 19.1, "r²SCAN": 13.1, "PBEsol": 14.2, "HSE06": 11.8, "methods_agree_on_the_sign": "yes among these, but there is no value in LDA"}, "the barrier on the lowest free path found, in meV per formula unit": {"r²SCAN": -0.7, "HSE06": 0.9, "methods_agree_on_the_sign": "too close to tell"}, "the polarisation that reverses across the cation planes, in μC/cm²": {"r²SCAN+rVV10": 6.7, "r²SCAN": 5.9, "PBEsol": 7.6, "methods_agree_on_the_sign": "yes among these, but there is no value in LDA"}}, "r²SCAN+rVV10_structure_at_the_top_across_the_cation_planes": {"cell_A": [[10.58, 0.0, 0.0], [0.0, 10.056, 0.0], [0.0, 0.0, 10.169]], "fractional_positions": {"Nd": "0.0078 0.0021 0.9707; 0.2404 0.5105 0.2215; 0.4986 0.4986 0.4713; 0.4976 0.7585 0.7287", "Hf": "0.0177 0.0077 0.4721; 0.9832 0.2439 0.2238; 0.9911 0.2422 0.7035; 0.0138 0.5206 0.9734; 0.0115 0.5076 0.4658; 0.9764 0.7360 0.2218; 0.9758 0.7375 0.7301; 0.2300 0.0099 0.2076; 0.2307 0.0128 0.7322; 0.2580 0.2365 0.9724; 0.2611 0.2415 0.4601; 0.2348 0.5165 0.7221; 0.2704 0.7503 0.9697; 0.2399 0.7289 0.4752; 0.5158 0.0196 0.9839; 0.5130 0.0428 0.4648; 0.4808 0.2393 0.2224; 0.4823 0.2328 0.7106; 0.5120 0.5100 0.9711; 0.4896 0.7457 0.2073; 0.7402 0.0232 0.2174; 0.7484 0.0223 0.7307; 0.7650 0.2446 0.9748; 0.7740 0.2466 0.4713; 0.7284 0.5088 0.2338; 0.7341 0.5046 0.7168; 0.7602 0.7267 0.9697; 0.7558 0.7320 0.4842", "O": "0.1257 0.1674 0.1001; 0.1200 0.1430 0.3443; 0.1303 0.1464 0.5897; 0.1284 0.1648 0.8357; 0.0387 0.4288 0.2551; 0.2037 0.4364 0.4682; 0.0590 0.4235 0.7213; 0.1845 0.4217 0.9764; 0.1141 0.6615 0.0939; 0.1079 0.6615 0.3537; 0.1114 0.6471 0.6022; 0.1239 0.6511 0.8476; 0.0542 0.9204 0.2118; 0.1956 0.9164 0.4721; 0.0524 0.9233 0.7159; 0.2101 0.9422 0.9763; 0.3735 0.1096 0.0962; 0.3687 0.0784 0.3409; 0.3801 0.0702 0.6057; 0.3778 0.1131 0.8469; 0.3054 0.3051 0.2587; 0.4552 0.2718 0.4707; 0.3157 0.3356 0.6832; 0.4284 0.3355 0.9970; 0.3858 0.6160 0.0902; 0.3771 0.6570 0.3543; 0.3571 0.6297 0.6044; 0.3711 0.5931 0.8507; 0.3117 0.8362 0.1935; 0.2982 0.8360 0.7668; 0.4552 0.8333 0.9705; 0.6251 0.1573 0.0932; 0.6314 0.1471 0.3434; 0.6339 0.1415 0.5969; 0.6173 0.1440 0.8414; 0.5440 0.4277 0.2352; 0.7037 0.4263 0.4555; 0.5594 0.4110 0.7344; 0.6859 0.4193 0.9879; 0.6255 0.6457 0.0963; 0.6270 0.6678 0.3416; 0.6311 0.6302 0.5989; 0.6317 0.6353 0.8498; 0.5618 0.9342 0.1982; 0.6051 0.8824 0.5234; 0.7924 0.8291 0.7072; 0.6907 0.9219 0.9292; 0.8638 0.1157 0.0996; 0.8751 0.0997 0.3497; 0.8781 0.0934 0.5954; 0.8702 0.1295 0.8385; 0.8026 0.3259 0.2424; 0.9561 0.3179 0.4820; 0.8084 0.3260 0.6866; 0.9340 0.3404 0.9966; 0.8682 0.6008 0.1028; 0.8672 0.6087 0.3524; 0.8744 0.6013 0.5975; 0.8681 0.5881 0.8453; 0.8075 0.8414 0.2144; 0.9205 0.8399 0.4782; 0.9358 0.7992 0.9460"}}, "notes_on_the_results": {"doubts": ["The cell that is listed as the polar phase is strongly distorted, and lies 34% of the way to the tetragonal phase. The other energies count from it.", "In LDA, the reversed state of the route across the cation planes relaxed to a structure nearer to the tetragonal phase. It ended 0.41 Å rms from the pure tetragonal phase, with 6 atoms over 0.7 Å from its sites, and 41% of the way to the polar phase.", "On the route across the cation planes, in r²SCAN+rVV10, r²SCAN and PBEsol, an atom ends on another site than its own, as when it fills a vacancy. That hop is part of the route's energies and of the charge that it moves."]}, "run_times": ["tighter r²SCAN+rVV10 relaxations of the phases in our DFT code, 12 runs (94 atoms): 59 to 286 s each on 8 vCPUs (AMD EPYC, Intel Xeon).", "one route's r²SCAN+rVV10 relaxations and elastic bands in our DFT code, with starts and steps from PET-MAD, 3 runs (94 atoms): 707 to 2,199 s each on 8 vCPUs (AMD EPYC, Intel Xeon).", "a search for paths with PET-MAD, and its r²SCAN+rVV10 saddles in our DFT code, 2 runs (94 atoms): 1,042 to 2,765 s each on 16 vCPUs (AMD EPYC 9755, Intel Xeon).", "r²SCAN+rVV10 single points in our DFT code, with a search for lower electronic states and Bader charges (94 atoms): 1,101 s on 16 vCPUs (Intel Xeon).", "the phases, bands and saddle relaxed again in r²SCAN, in our DFT code, with steps from PET-MAD (94 atoms): 2,506 s on 8 vCPUs (Intel Xeon).", "tighter r²SCAN relaxations of the phases in our DFT code (94 atoms): 707 s on 8 vCPUs (Intel Xeon).", "r²SCAN single points in our DFT code, with a search for lower electronic states (94 atoms): 466 s on 8 vCPUs (AMD EPYC).", "the phases, bands and saddle relaxed again in PBEsol, in our DFT code, with steps from PET-MAD (94 atoms): 1,593 s on 8 vCPUs (Intel Xeon).", "tighter PBEsol relaxations of the phases in our DFT code (94 atoms): 330 s on 8 vCPUs (Intel Xeon).", "PBEsol single points in our DFT code, with a search for lower electronic states (94 atoms): 1,681 s on 8 vCPUs (Intel Xeon).", "the phases, bands and saddle relaxed again in LDA, in our DFT code, with steps from PET-MAD (94 atoms): 847 s on 8 vCPUs (AMD EPYC).", "tighter LDA relaxations of the phases in our DFT code (94 atoms): 171 s on 8 vCPUs (AMD EPYC).", "LDA single points in our DFT code, with a search for lower electronic states (94 atoms): 1,406 s on 8 vCPUs (Intel Xeon).", "HSE06 single points in our DFT code, with a search for lower electronic states (94 atoms): 2,299 s on 16 vCPUs (AMD EPYC).", "r²SCAN+rVV10 single points in our DFT code, with a search for lower electronic states and Berry phases (94 atoms): 664 s on 16 vCPUs (AMD EPYC).", "r²SCAN single points in our DFT code, with a search for lower electronic states and Berry phases (94 atoms): 3,490 s on 8 vCPUs (Intel Xeon).", "PBEsol single points in our DFT code, with a search for lower electronic states and Berry phases (94 atoms): 1,347 s on 8 vCPUs (AMD EPYC).", "r²SCAN+rVV10 single points in our DFT code, with a search for lower electronic states, 2 runs (94 atoms): 114 to 191 s each on 16 vCPUs (AMD EPYC)."]}